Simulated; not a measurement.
{"formula": "Ca2MgO3", "space_group": "P-3m1", "property": "point defect", "of": {"defect": "F on O's site", "site": ["O", "2d", "1/3", "2/3", 0.8536]}, "method": {"name": "r²SCAN supercell at one k-point, searched from several starting structures in PBEsol, corrected for its size, and set against HSE06's band edges", "program": "VASP 6.6.1, with our DFT code for the band edges and the permittivity, and pydefect 0.10.1 for the correction", "known_error": "Twenty donors' levels were 0.15 eV from measured ones on average, but the seven deeper than 0.1 eV were 0.4 off and the worst 1.4; formation energies were 0.5 eV off for Schottky and Frenkel pairs, nearly all in halides, and a like calculation of neutral oxygen vacancies was 0.8 eV off."}, "notes": ["Charges from +1 to −1 were calculated, in a supercell of 54 atoms whose images lie 9.8 Å apart. There, at one mean-value k-point, away from Γ, VASP relaxed eleven defect structures with PBEsol, and then, with r²SCAN, the best at each charge that the defect held. A relaxation stops, often at its first step in the second functional, once it is predicted to gain under 4 meV more in the first or 8 meV in the second, and that gain is counted. One that runs out of steps may have up to 50 meV left. The size correction (after Kumagai and Oba) uses a static permittivity of 13.2 to 13.9 by axis. Of two sites it is on the one that is lowest at a charge of +1, by 0.05 eV in PBEsol. Its other charges were started only there, and on another site its levels may differ.", "The remaining notes are on the crystal's structure and ground state.", "The gap in r²SCAN is typically 20 to 30% too narrow, by our tests."], "caution": "Some of these results are doubtful; see the notes after them.", "values": {"host_band_gap_eV": 5.73, "stable_charges": [1, 0], "transition_levels": [{"charges": "+1/0", "above_valence_band_eV": 5.68, "below_conduction_band_eV": 0.05, "kind": "shallow donor"}], "formation_energy_with_fermi_level_at_valence_band_top_eV": {"+1": -3.57, "0": 2.11}, "formation_energy_with_fermi_level_in_mid_gap_eV": -0.71, "growth_for_these_energies": {"favours_the_defect": "most", "chemical_potentials_from_elements_at_0_K_eV": {"F": -6.12, "O": -5.95}, "in_equilibrium_with": ["the phases into which the crystal would decompose, in its place", "elemental Mg", "solid CaO from the Materials Project", "solid MgO from the Materials Project", "solid CaF₂ from the Materials Project"]}}, "structure": {"cell": {"a": 3.257, "c": 7.999}, "sites": [["Ca", "2d", "1/3", "2/3", 0.323], ["Mg", "1a", 0, 0, 0], ["O", "1b", 0, 0, 0.5], ["O", "2d", "1/3", "2/3", 0.8536]], "relaxed_in": "r²SCAN", "starting_structure": "a calculated one from the Open Quantum Materials Database"}, "ground_state": {"method": "r²SCAN", "program": "our DFT code", "energy_above_hull_meV_per_atom": 80, "magnetic_order": "none"}, "notes_on_the_results": {"notes": ["Aligned by the mean electrostatic potential, HSE06's valence-band top lies 0.76 eV below r²SCAN's, and its conduction-band bottom 0.38 eV above r²SCAN's, whose gap is 4.59 eV with the supercell's settings. Unless it is said below, a deep level stays put while those edges move, so its depth changes by that edge's shift.", "The level (+1/0) is shallow: no deeper state of its electron was found by a search that began in PBEsol, and a hydrogen-like model with a calculated band mass of 0.69 free-electron masses binds it by roughly 0.05 eV.", "At a charge of +1, it has 3 Ca at 2.39 Å and 3 Mg at 2.39 Å, where O had 3 Mg at 2.22 Å and 3 Ca at 2.35 Å.", "These energies put the crystal 80 meV per atom above its competing phases of other formulas, so it is taken as level with them, which narrows the chemical potentials' range or fixes them.", "At a charge of −1 the extra electrons spread widely from each of the search's usual starting structures that settled in PBEsol, whose conduction band lies too low. So four distorted starting structures were relaxed again at a k-point where that band lies 0.17 eV higher. None gave a settled structure with those electrons localised in the gap. A DX centre isn't ruled out.", "F₂ and O₂ are taken as no richer than at 1000 K and 1 bar, and all else is at 0 K. With the Fermi level less than 3.57 eV above the valence-band top its energy is below zero, so it would form until it had pushed the Fermi level back. No growth is in equilibrium with so unstable a crystal. Its own atoms' chemical potentials are on average 0.08 eV higher than those that are used, and one element's may be many times that, which would shift the formation energies, but not the levels.", "Only the nearest neighbours are listed, so longer bonds may be left out. HSE06 often makes so wide a gap too narrow, by a few tenths of an eV or, in the widest, by over 2 eV, so levels may lie further from one edge or both than is given, and one just inside the true gap may be missed. The edges' error also passes into the formation energies of charged states, and of those with a shallow or localised carrier."]}, "run_times": {"this_property": ["Our DFT code, r²SCAN single point (6 atoms, 144 k-points): 2 s on 4 vCPUs (Intel Xeon 6975P-C).", "Our DFT code, HSE06 single point with band energies (6 atoms, 72 k-points, bands at 1 k-point): 7 s on 16 vCPUs (AMD EPYC).", "Our DFT code, r²SCAN single point with band energies (6 atoms, 243 k-points, bands at 4 k-points): 4 s on 4 vCPUs (Intel Xeon 6975P-C).", "Our DFT code, r²SCAN DFPT Γ-point phonons, permittivity and Born charges with their ground state (6 atoms, 144 k-points, further k-points of its own for the field's response): 19 s on 4 vCPUs (AMD EPYC).", "pydefect, finite-size charge corrections, 10 runs: 2 to 3 s each on 4 vCPUs, summing to 22 s.", "Its runs, timed or not, include those on the perfect crystal, and any on an element, but not those behind its hull of competing phases."]}}